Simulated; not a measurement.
{"formula": "CeCuAsH", "space_group": "P-3m1", "property": "relaxed structure and formation energy", "method": {"name": "r²SCAN", "program": "dft", "known_error": "On compounds other than oxides and halides in our tests, it missed measured formation enthalpies by 0.06 eV per atom and volumes by 1.6% on average. Its competing phases and elements may have used any of our builds. Put on one zero, their energies agreed within 0.13 meV per atom in nine of ten, but about one magnetic run in fifty ended in another state."}, "notes": ["A learned potential took the relaxation's first steps, and DFT finished it. No distortion of lower symmetry was looked for, except any that an order of spins or orbitals brings, so the crystal may be unstable against one.", "The hull is built from a list of measured and predicted phases of these elements, in the same method. Most of those were relaxed by a learned potential and then loosely by DFT, which in a few left the potential's cell as it was.", "In our tests the cohesive energies of 22 transition metals missed by 0.4 eV per atom on average, and a compound carries its elements' errors in proportion.", "The formation energy leaves out zero-point energy, which matters with so much hydrogen.", "A label such as Ce1 counts that element's sites, in the structure's order.", "The formation energy is relative to fcc Ce, fcc Cu, black As (not its usual form) and H₂ molecules.", "Our list of phases has no other structure of this formula, so none was compared.", "r²SCAN leaves the 4f electron of trivalent Ce at the Fermi level, which can make an insulator a metal. A partly filled 4f shell has several states in r²SCAN, and a calculation can end in one that is up to 0.1 eV per atom above the lowest.", "r²SCAN can give a metal moments that are too large, or that the real one lacks, and can choose the wrong order.", "The moment on Ce is the spin alone, without the orbital moment, which opposes the spin and is usually larger."], "caution": "Some of these results are doubtful; see the notes after them.", "values": {"formation_energy_eV_per_atom": -0.927, "energy_above_hull_meV_per_atom": 0, "cohesive_energy_eV_per_atom": 4.2, "band_gap_eV": 0.0, "states_at_fermi_level_per_eV_per_atom": 0.13, "unenhanced_sommerfeld_coefficient_mJ_per_K2_per_mol_of_atoms": 0.3, "density_g_per_cm3": 7.11, "volume_Å3_per_atom": 16.33, "magnetic_order": "ferromagnetic", "kind_of_order_is_decided_in_this_method": false, "net_moment_μB_per_formula_unit": 1.0, "dimensions_of_bonding": 3, "is_polar": false, "nearest_neighbours_Å": {"Cu–H": 1.64, "Ce–H": 2.43, "Cu–As": 2.43, "Ce–As": 3.04}, "neighbours": {"Ce1": "6 H at 2.43 Å, 6 Cu at 3.16 Å and 6 As at 3.48 Å [CeH₆As₆ icosahedron]", "Ce2": "6 As at 3.04 Å and 6 Cu at 3.34 Å [CeAs₆ octahedron, angles 86 to 94°]", "Cu": "1 H at 1.64 Å, 3 As at 2.43 Å and 6 Ce (3 at 3.16 and 3 at 3.34 Å)", "As": "3 Cu at 2.43 Å and 6 Ce (3 at 3.04 and 3 at 3.48 Å)", "H": "1 Cu at 1.64 Å and 3 Ce at 2.43 Å"}, "lowest_mixture_of_other_formulas": [{"formula": "CeAs", "space_group": "Fm-3m", "share_of_atoms": 0.5, "formation_energy_eV_per_atom": -1.752, "structure_is_from": "the Materials Project"}, {"formula": "Cu", "share_of_atoms": 0.25}, {"formula": "H2", "share_of_atoms": 0.25}], "energy_above_that_mixture_meV_per_atom": -51}, "structure": {"cell": {"a": 4.135, "c": 8.821}, "sites": [["Ce", "1a", 0, 0, 0], ["Ce", "1b", 0, 0, 0.5], ["Cu", "2d", "1/3", "2/3", 0.2347], ["As", "2d", "1/3", "2/3", 0.7134], ["H", "2d", "1/3", "2/3", 0.0485]], "relaxed_in": "r²SCAN", "before_relaxation": {"source": "a calculated one, made by putting other elements into a structure from the Materials Project or the Crystallography Open Database and relaxing it with the learned potential PET-OMat", "space_group": "P-3m1", "cell": {"a": 4.119, "c": 8.718}, "sites": [["Ce", "1a", 0, 0, 0], ["Ce", "1b", 0, 0, 0.5], ["Cu", "2d", "1/3", "2/3", 0.2381], ["As", "2d", "1/3", "2/3", 0.7136], ["H", "2d", "1/3", "2/3", 0.0453]]}}, "notes_on_the_results": {"notes": ["The states at the Fermi level are averaged over about 0.1 eV. Its bands overlap so little that this average may be what gives it most of them, so they and the Sommerfeld coefficient are only rough.", "Through its 6 As and 6 H, Ce1 shares faces with 8 Ce and 6 Cu, and corners with 12 Ce and 6 Cu. Through its 6 As, Ce2 shares faces with 2 Ce, edges with 6 Ce and 6 Cu, and corners with 12 Ce (Ce–As–Ce 136°) and 6 Cu. Through its 3 As and 1 H, Cu shares faces with 3 Ce, edges with 3 Ce, and corners with 6 Ce and 6 Cu (Cu–As–Cu 117°).", "The magnetic order is undecided, since the lowest states are too close to rank with confidence.", "The magnetic order is in doubt, since the runs that ranked the orders may have filled the orbitals differently.", "Any gap is under 0.05 eV, as the valence and conduction bands touch or nearly do.", "Its bands, in r²SCAN, touch or overlap only slightly, and that functional can close a real gap."]}, "run_times": {"relaxation_and_ground_state": ["r²SCAN single point, 6 runs (spin-polarised): from 21 s (8 atoms, 72 k-points) to 1.8 min (16 atoms, 150 k-points, light settings) on 4 vCPUs (AMD EPYC), summing to 5.6 min.", "r²SCAN single point, 9 runs (spin-polarised): from 43 s (8 atoms, 882 k-points) to 11 min (16 atoms, 432 k-points) on 16 vCPUs (AMD EPYC), summing to 37 min.", "r²SCAN single point, 3 runs (32 atoms, spin-polarised): from 62 min (160 k-points) to 79 min (216 k-points) on 32 vCPUs (Intel Xeon), summing to 3.4 h.", "r²SCAN relaxation, 3 runs (spin-polarised): from 72 s (8 atoms, 405 k-points, 8 steps) to 20 min (32 atoms, 216 k-points, 4 steps) on 16 vCPUs (AMD EPYC), summing to 28 min.", "r²SCAN relaxation, 3 runs (spin-polarised): from 11 min (16 atoms, 320 k-points, 7 steps) to 36 min (32 atoms, 84 k-points, 6 steps) on 32 vCPUs, summing to 66 min.", "r²SCAN single point (8 atoms, 243 k-points, light settings): 4 s on 4 vCPUs (AMD EPYC).", "r²SCAN relaxation, with its SCF unconverged, 3 runs (spin-polarised): from 2.5 min (16 atoms, 144 k-points) to 6.4 min (32 atoms, 84 k-points) on 16 vCPUs (AMD EPYC), summing to 13 min.", "r²SCAN single point, with its SCF unconverged (32 atoms, 216 k-points, spin-polarised): 19 min on 16 vCPUs (AMD EPYC).", "r²SCAN single point with band energies, 4 runs (8 atoms, 882 k-points, spin-polarised): from 45 s (bands at 26 k-points) to 67 s (bands at 641 k-points) on 16 vCPUs, summing to 3.6 min.", "Together these used 172 vCPU-hours."]}}